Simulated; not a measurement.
{"formula": "K2Mg(SO4)2·6H2O", "space_group": "P2_1/c", "property": "electric field gradients and quadrupole couplings", "method": {"name": "r²SCAN", "program": "dft", "known_error": "In our tests on 74 crystals, 83 quadrupole couplings of various elements lay typically 10% from the measured ones, and within 25% four times in five, though small ones can be far off."}, "notes": ["The gradients are for atoms at rest. Vzz is the tensor's principal value of largest size. A coupling is the size of eQVzz/h, for the isotope's tabulated quadrupole moment Q (Stone, IAEA, INDC(NDS)-0833, 2021). A site's number counts its element's sites in the structure's order.", "Our tests had no ²H. Where water or a CH₃, NH₃ or NH₄ group turns, a measured coupling is an average, and can be far smaller.", "The remaining notes are on the crystal's structure and ground state.", "The gap in r²SCAN is typically 20 to 30% too narrow, by our tests."], "caution": "Some of these results are doubtful; see the notes after them.", "values": {"sites": {"K": {"Vzz_1e21_V_per_m2": -0.58, "asymmetry": 0.85, "isotope": "39K", "quadrupole_coupling_size_MHz": 0.846, "highest_NQR_line_MHz": 0.472}, "Mg": {"Vzz_1e21_V_per_m2": -1.16, "asymmetry": 0.33, "Vzz_axis": "towards a neighbouring O", "isotope": "25Mg", "quadrupole_coupling_size_MHz": 5.58, "highest_NQR_line_MHz": 1.64}, "H1": {"Vzz_1e21_V_per_m2": 3.32, "asymmetry": 0.11, "isotope": "2H", "quadrupole_coupling_size_MHz": 0.23, "highest_NQR_line_MHz": 0.178}, "H2": {"Vzz_1e21_V_per_m2": 3.12, "asymmetry": 0.11, "isotope": "2H", "quadrupole_coupling_size_MHz": 0.216, "highest_NQR_line_MHz": 0.168}, "H3": {"Vzz_1e21_V_per_m2": 3.51, "asymmetry": 0.11, "isotope": "2H", "quadrupole_coupling_size_MHz": 0.242, "highest_NQR_line_MHz": 0.189}, "H4": {"Vzz_1e21_V_per_m2": 3.35, "asymmetry": 0.12, "isotope": "2H", "quadrupole_coupling_size_MHz": 0.232, "highest_NQR_line_MHz": 0.181}, "H5": {"Vzz_1e21_V_per_m2": 3.26, "asymmetry": 0.13, "isotope": "2H", "quadrupole_coupling_size_MHz": 0.225, "highest_NQR_line_MHz": 0.176}, "H6": {"Vzz_1e21_V_per_m2": 3.39, "asymmetry": 0.14, "isotope": "2H", "quadrupole_coupling_size_MHz": 0.234, "highest_NQR_line_MHz": 0.184}, "S": {"Vzz_1e21_V_per_m2": -0.74, "asymmetry": 0.48, "isotope": "33S", "quadrupole_coupling_size_MHz": 1.25, "highest_NQR_line_MHz": 0.648}, "O1": {"Vzz_1e21_V_per_m2": -12.4, "asymmetry": 0.82, "isotope": "17O", "quadrupole_coupling_size_MHz": 7.68, "highest_NQR_line_MHz": 2.09}, "O2": {"Vzz_1e21_V_per_m2": 13.7, "asymmetry": 0.08, "isotope": "17O", "quadrupole_coupling_size_MHz": 8.47, "highest_NQR_line_MHz": 2.54}, "O3": {"Vzz_1e21_V_per_m2": -13.0, "asymmetry": 0.84, "isotope": "17O", "quadrupole_coupling_size_MHz": 8.06, "highest_NQR_line_MHz": 2.19}, "O4": {"Vzz_1e21_V_per_m2": 13.4, "asymmetry": 0.06, "isotope": "17O", "quadrupole_coupling_size_MHz": 8.29, "highest_NQR_line_MHz": 2.48}, "O5": {"Vzz_1e21_V_per_m2": -13.2, "asymmetry": 0.75, "isotope": "17O", "quadrupole_coupling_size_MHz": 8.17, "highest_NQR_line_MHz": 2.25}, "O6": {"Vzz_1e21_V_per_m2": 13.5, "asymmetry": 0.08, "isotope": "17O", "quadrupole_coupling_size_MHz": 8.37, "highest_NQR_line_MHz": 2.51}, "O7": {"Vzz_1e21_V_per_m2": 13.4, "asymmetry": 0.07, "isotope": "17O", "quadrupole_coupling_size_MHz": 8.3, "highest_NQR_line_MHz": 2.49}}}, "structure": {"cell": {"a": 6.131, "b": 12.131, "c": 9.009, "beta": 104.36}, "sites": [["K", "4e", 0.3408, 0.1582, 0.6329], ["Mg", "2a", 0, 0, 0], ["H", "4e", 0.0048, 0.6914, 0.6426], ["H", "4e", 0.0751, 0.6014, 0.7694], ["H", "4e", 0.0906, 0.1235, 0.2519], ["H", "4e", 0.3217, 0.0859, 0.2218], ["H", "4e", 0.3362, 0.6453, 0.5261], ["H", "4e", 0.342, 0.5605, 0.3959], ["S", "4e", 0.2791, 0.6337, 0.088], ["O", "4e", 0.0289, 0.1157, 0.8314], ["O", "4e", 0.0554, 0.6708, 0.1058], ["O", "4e", 0.1676, 0.1086, 0.1711], ["O", "4e", 0.2536, 0.5757, 0.9407], ["O", "4e", 0.296, 0.5694, 0.4918], ["O", "4e", 0.3841, 0.5573, 0.2146], ["O", "4e", 0.4305, 0.7303, 0.0951]], "relaxed_in": "r²SCAN", "starting_structure": "a measured one from the Crystallography Open Database"}, "ground_state": {"method": "r²SCAN", "program": "dft", "energy_above_hull_meV_per_atom": 0, "magnetic_order": "none"}, "notes_on_the_results": {"notes": ["Where the asymmetry is near 1, Vzz's sign and axis say little."]}, "run_times": {"this_property": ["r²SCAN single point with electric field gradients (62 atoms, 60 k-points): 17 s on 16 vCPUs (AMD EPYC)."]}}